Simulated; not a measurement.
{"formula": "Bi4ZnO9", "space_group": "P2/c", "property": "spin–orbit splittings at the band edges", "method": {"name": "r²SCAN with spin–orbit coupling", "program": "dft", "known_error": "In our tests on 11 semiconductors with no atom heavier than tellurium, r²SCAN's split-off energies were typically 5% under the measured ones (in Carrier and Wei, arXiv:cond-mat/0403409), while its gaps are usually too narrow, and its spin splittings have had only one test against measurement (Sakano et al., arXiv:1205.3005)."}, "notes": ["The bands, and so the gap, were made self-consistent with spin–orbit coupling, with no atom moved.", "The crystal has an inversion, which with time reversal keeps every level twofold, so no band's spins are split.", "Coordinates of k are in the reciprocal axes of the conventional cell.", "The remaining notes are on the crystal's structure and ground state.", "The gap of an oxide of Zn, Cd, In or tetravalent Sn in r²SCAN is often half the real one."], "values": {"r²SCAN_gap_without_the_coupling_eV": 1.65, "r²SCAN_gap_with_the_coupling_eV": 1.64, "valence_top_at": "zone-boundary point k = (0.5, 0.5, 0)", "conduction_bottom_at": "near k = (0.31, 0.5, −0.71)", "valence_spin_splitting_meV": 0, "valence_spin_splitting_coefficient_α_eV_Å": 0, "conduction_spin_splitting_meV": 0, "conduction_spin_splitting_coefficient_α_eV_Å": 0}, "structure": {"cell": {"a": 8.087, "b": 5.69, "c": 11.118, "beta": 128.01}, "sites": [["Bi", "4g", 0.2049, 0.1856, 0.0628], ["Bi", "4g", 0.3701, 0.283, 0.849], ["Zn", "2e", 0, 0.2103, 0.25], ["O", "2f", 0.5, 0.0515, 0.25], ["O", "4g", 0.1212, 0.1452, 0.612], ["O", "4g", 0.1686, 0.3785, 0.2038], ["O", "4g", 0.2407, 0.0016, 0.4136], ["O", "4g", 0.3097, 0.4537, -0.0009]], "relaxed_in": "r²SCAN", "starting_structure": "a calculated one from the Alexandria database"}, "ground_state": {"method": "r²SCAN", "program": "dft", "energy_above_hull_meV_per_atom": 64, "magnetic_order": "none"}, "notes_on_the_results": {"notes": ["Without the coupling, neither edge is a threefold level that lies clear of the other bands, so no split-off energy is given."]}, "run_times": {"this_property": ["r²SCAN+SOC single point with band energies (28 atoms, 24 k-points, with a search for the band edges over many further k-points): 31 s on 16 vCPUs (AMD EPYC)."]}}